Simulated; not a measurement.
{"material": "amorphous B₇₅N₁₅Si₁₀ at 2.677 g/cm³", "nominal_atomic_percent": {"B": 75.0, "N": 15.0, "Si": 10.0}, "how_its_cells_were_made": "Learned potentials (NEPs) cooled 6 melts of about 100 atoms (starting temperature 3200 to 3800 K) at 7 to 33 K/ps, at the stated density. Of several coolings of each, the amorphous one of lowest energy was annealed by the learned potential PET-MAD. The amorphous ones were 6 from NEP89. VASP, in r²SCAN+rVV10 without spin, then relaxed each glass's atoms at 0 K. Springs hindered gas molecules from forming while it was hot. The density is an input. So fast a quench leaves far more dangling bonds than a real film has, and the composition may really crystallise or unmix.", "cells": 6, "density": {"method": "It's an input.", "g_per_cm3": 2.68}, "pressure": {"method": "The static pressure at that density, in r²SCAN+rVV10 by our DFT code.", "known_error": "It was within 1.5 GPa of VASP's in 19 films. It depends on the quench, and isn't a prediction of a deposited film's stress.", "gpa": 3.3}, "thermal_conductivity": {"method": "Calculated by the harmonic theory of Allen and Feldman, in r²SCAN+rVV10 without spin, by our plane-wave PAW DFT code. That relaxed each cell's atoms again at its volume, to 0.003 eV/Å, and found its force constants by perturbation theory, at 500 eV and the k-point (¼, ¼, ¼). They were interpolated to 4×4×4 wavevectors. The long-ranged forces of the Born charges are left out in every cell, and the levels there are smeared by 0.05 eV. A mode's diffusivity sums its couplings to the others by the heat flux, and we gave that sum's delta function a Gaussian's standard deviation of 2.1 meV, which is four spacings of the lower half of the modes. The modes have Bose–Einstein statistics, and the structure is frozen at every temperature. Anharmonicity, the long free paths of sound waves, any electrons' heat and a film's interfaces are left out.", "known_error": "It failed its check, and can read far too low. For 17 films of silicon nitride, silicon and carbon at room temperature, it gave a median 0.7 of the measured value, and 0.4 to 1.0 for eight in ten. It told them apart no better than one constant does. Hydrogenated silicon came out at a third of the measured value, and a bulk diamond-like carbon at under a tenth. Three carbon films read 0.8 to 1.5 at room temperature, and 0.4 to 0.9 at 100 K.", "numerical_tests": "In tests on ten networks' cells, more k-points moved the value at 300 K by 1% or less, and the Born charges' forces by up to 3%. Twice the atoms raised silicon's by 11%. VASP's force constants, with our own sum, agreed within about 1% in one cell.", "cautions": ["Some of these results are doubtful; see the notes after them."], "at_300_k_w_per_m_k": 1.43, "its_standard_error_over_the_cells": 0.01, "by_cell_at_300_k_w_per_m_k": {"1": 1.42, "2": 1.41, "3": 1.4, "4": 1.46, "5": 1.41, "6": 1.46}, "thermal_diffusivity_at_300_k_mm2_per_s": 0.555, "by_temperature_w_per_m_k": {"100 K": 0.452, "150 K": 0.776, "200 K": 1.05, "250 K": 1.26, "300 K": 1.43, "400 K": 1.64, "500 K": 1.77, "600 K": 1.85}, "notes_on_the_results": {"cautions": ["In cells 2 and 4, halving or doubling the Gaussian changes the value at 300 K by 10 to 11%.", "In every cell, halving or doubling the Gaussian changes the value at 100 K by 20 to 29%.", "Cell 1: Its response to a field was very uneven, or off by over 10% by the program's estimate, so it was run again without the field.", "Cell 5: Its response to a field was very uneven, or off by over 10% by the program's estimate, so it was run again without the field."]}}, "minimum_thermal_conductivity": {"method": "Cahill and Pohl's formula, for comparison, with the speeds of sound from Voigt's averages of VASP's r²SCAN+rVV10 elastic constants. For those a learned potential proposed how the ions follow a strain.", "known_error": "For 17 films, the value at 300 K was a median 0.75 of the measured one, and 0.55 to 1.5 for eight in ten. It told them apart no better than one constant does.", "longitudinal_and_transverse_speeds_km_per_s": [12.1, 7.39], "at_300_k_w_per_m_k": 1.9, "at_high_temperature_w_per_m_k": 3.7}, "thermodynamics": {"method": "Our harmonic sums over the same r²SCAN+rVV10 modes of our DFT code, at constant volume.", "known_error": "They weren't checked against measurements. They leave out anharmonicity, expansion, the glass transition and the configurational entropy.", "heat_capacity_j_per_g_k": {"100 K": 0.162, "150 K": 0.362, "200 K": 0.578, "250 K": 0.782, "300 K": 0.961, "400 K": 1.24, "500 K": 1.42, "600 K": 1.54}, "vibrational_entropy_at_300_k_j_per_k_and_mole_of_atoms": 7.94, "zero_point_energy_mev_per_atom": 121.0}, "vibrations": {"method": "Our sums over the same harmonic r²SCAN+rVV10 modes and Allen–Feldman diffusivities of our DFT code, with the cells pooled. A participation ratio is 1 where all atoms share a mode's energy equally.", "known_error": "They weren't checked against measurements. In four cells of various glasses, VASP's wavenumbers agreed within about 5 cm⁻¹ (root mean square). So small a cell describes the lowest band poorly, and overstates a localised mode's participation ratio.", "columns": ["per cent of the modes", "their mean diffusivity in mm²/s", "per cent of the conductivity at 300 K", "their mean participation ratio at Γ"], "by_wavenumber_per_cm": {"0 to 100": [0.4, 4.521, 5.7, 0.09], "100 to 200": [3.4, 1.433, 16.9, 0.22], "200 to 300": [8.1, 0.767, 19.7, 0.35], "300 to 400": [10.1, 0.647, 18.7, 0.43], "400 to 500": [11.5, 0.535, 15.3, 0.47], "500 to 600": [12.2, 0.408, 10.4, 0.48], "600 to 700": [12.0, 0.321, 6.6, 0.43], "700 to 800": [10.6, 0.255, 3.7, 0.39], "800 to 900": [9.9, 0.179, 1.9, 0.33], "900 to 1000": [8.9, 0.104, 0.8, 0.22], "1000 to 1100": [6.9, 0.07, 0.3, 0.17], "1100 to 1200": [4.1, 0.037, 0.1, 0.09], "1200 to 1300": [1.3, 0.02, 0.0, 0.05], "1300 to 1400": [0.6, 0.002, 0.0, 0.03], "1400 to 1500": [0.1, 0.0, 0.0, 0.02]}}, "run_times": ["r²SCAN+rVV10 relaxation, perturbation theory with a field and Allen–Feldman sums in our DFT code, 2 runs (100 atoms): 405 to 443 s each on 16 vCPUs (AMD EPYC).", "r²SCAN+rVV10 relaxation, perturbation theory and Allen–Feldman sums in our DFT code, 6 runs (100 atoms): 273 to 379 s each on 16 vCPUs (AMD EPYC)."]}